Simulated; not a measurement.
{"material": "amorphous Hf₅₆La₄₄ oxide", "family": "amorphous high-κ oxides", "design": {"base": "Hf", "second": "La", "second_percent": 44, "third": null, "third_percent": 0, "fourth": null, "fourth_percent": 0, "nitrogen": 0}, "nominal_atomic_percent": {"Hf": 20.14, "La": 15.83, "O": 64.03}, "method": "The learned potential PET-MAD-S 1.6 cooled 6 melts of about 101 atoms (starting temperature 4300 to 4500 K) at 95 to 98 K/ps, with its pressure corrected to DFT's, to 45% of their starting temperature, and then to 300 K in a few ps. r²SCAN+rVV10 then relaxed each glass's atoms and volume at 0 K. Springs kept the hot anions from pairing. So fast a quench leaves more disorder than a real glass has, and the composition may really crystallise or unmix. VASP then calculated the cells in r²SCAN+rVV10 at one k-point, without spin. A cell counts as relaxed if no force is over 0.15 eV/Å. A learned potential proposes how the ions follow a strain or a field, and directions in which it slides are pinned. That can leave one cell's modulus a fifth too high. The moduli are Voigt's averages, an upper bound. Neighbours are counted within 1.32 times the cation's usual distance to its three nearest anions, and their means are over the cations. The mean bond length averages each kind of bond's median. The formation energy is from the elements' crystals and molecules, whose runs had their own cutoff and k-meshes, with no correction. The electrons' responses are plain r²SCAN's. The spectrum is of independent electrons on a finer mesh, with the empty bands raised by HSE06's shift. Tauc's line is fitted where α is 30,000 to 200,000 per cm, and no gap is given where it ends well below the cells' lowest transitions. The index is at 633 nm, from ε∞ in a finite field, with that spectrum's dispersion.", "check_against_measurements": {"summary": "Against measurements on dense films and bulk glasses of oxides and oxynitrides, this method's mean error, and its root-mean-square error in a change, were: density 1% low and 5% (45 cases); Young's modulus 18% low and 21% (29 cases); index 1% high and 3% (34 cases); dielectric constant κ 3% low and 37% (76 cases); Tauc gap 13% low and 23% (31 cases, and 1 with no value). Over amorphous materials of all sorts, they were 1% high and 2% for 50 bond lengths, and 1% high and 13% for 53 coordination numbers. No formation energy or thermal conductivity was compared.", "properties": {"density": {"bar": "met", "least_change_taken_as_resolved": "12%"}, "Young's modulus": {"bar": "missed, with an error in a change of 21% (23% among films), against a bar of 11% and 64% for predicting no change", "least_change_taken_as_resolved": "26%"}, "refractive index": {"bar": "missed, with an error in a change of 4.1% among films, against a bar of 3.5% and 19% for predicting no change", "least_change_taken_as_resolved": "7%"}, "dielectric constant κ": {"bar": "missed, with an error in a change of 37% (45% among films), against a bar of 15% and 90% for predicting no change", "least_change_taken_as_resolved": "57%"}, "Tauc gap": {"bar": "missed, with an error in a change of 23%, against a bar of 9% and 39% for predicting no change", "least_change_taken_as_resolved": "26%"}, "mean bond length": {"bar": "missed, with an error in a change of 2.7% among films, against a bar of 2% and 22% for predicting no change", "least_change_taken_as_resolved": "4%"}, "mean coordination number": {"bar": "missed, with an error in a change of 13% (15% among films), against a bar of 10% and 69% for predicting no change", "least_change_taken_as_resolved": "17%"}}}, "known_limit": "In the comparison with measurements, five of nine films with much La or Zr had a calculated κ of 1.6 to 1.8 times the measured one, though two of LaLuO₃ had a third too little. So a rise in κ that comes from adding either may not be real.", "density_g_per_cm3": {"mean": 7.923, "standard_error": 0.068, "cells": 6}, "youngs_modulus_gpa": {"mean": 104.58, "standard_error": 1.757, "cells": 6}, "refractive_index": {"mean": 2.062, "standard_error": 0.009, "cells": 4}, "static_dielectric_constant": {"mean": 22.647, "standard_error": 0.714, "cells": 4}, "tauc_gap_ev": {"mean": 5.411, "standard_error": 0.113, "cells": 4}, "mean_coordination": {"mean": 6.578, "standard_error": 0.057, "cells": 6}, "mean_bond_length_angstrom": {"mean": 2.294, "standard_error": 0.003, "cells": 6}, "formation_energy_ev_per_atom": {"mean": -3.761, "standard_error": 0.006, "cells": 6}, "reuss_lower_bound_on_youngs_modulus_gpa": 89.586, "neighbours": {"Hf": {"O": {"number": 5.992, "median_distance_angstrom": 2.086}}, "La": {"O": {"number": 7.323, "median_distance_angstrom": 2.51}}, "O": {"Hf": {"number": 1.884, "median_distance_angstrom": 2.086}, "La": {"number": 1.812, "median_distance_angstrom": 2.51}}}, "spectrum": {"note": "Near and below the gap it includes the defect states that so fast a quench leaves.", "photon_energy_ev": [4.4, 4.9, 5.4, 5.9, 6.4, 6.9, 7.4, 7.9, 8.4], "epsilon_2": [0.0, 0.001, 0.047, 0.358, 1.318, 3.043, 4.429, 4.829, 4.96]}, "notes_on_the_results": {"remarks": ["HSE06's highest filled and lowest empty levels at Γ, which may be a defect's, lie 5.33, 5.23, 4.93, 5.42 eV apart in the cells. It puts the six levels on each side of the gap 1.12 eV further apart, on average, than r²SCAN does.", "Tauc's line is fitted to the cells' mean r²SCAN spectrum of independent electrons, raised by that much, where α is 30,000 to 200,000 cm⁻¹. α first reaches 10,000 cm⁻¹ at 5.55 eV and 100,000 cm⁻¹ at 6.25 eV.", "The cells' own indices are 2.055, 2.041, 2.081, 2.069, and those cells' mean density is 7.861 g/cm³."]}, "run_times": ["melt and quench on the learned potential PET-MAD-S 1.6 (with VASP's single points, to correct its pressure), 6 runs (100 to 103 atoms): 4,343 to 6,221 s each on 4 vCPUs (AMD EPYC, Intel Xeon).", "r²SCAN+rVV10 relaxation in VASP, 6 runs (100 to 103 atoms): 764 to 2,795 s each on 16 vCPUs (AMD EPYC, Intel Xeon).", "r²SCAN response to a field in VASP, 4 runs (100 to 103 atoms): 1,540 to 2,654 s each on 16 vCPUs (AMD EPYC, Intel Xeon).", "r²SCAN+rVV10 force constants in VASP, 4 runs (100 to 103 atoms): 1,345 to 2,036 s each on 16 vCPUs (AMD EPYC, Intel Xeon).", "r²SCAN+rVV10 elastic constants in VASP, 6 runs (100 to 103 atoms): 1,595 to 5,427 s each on 16 vCPUs (AMD EPYC, Intel Xeon).", "HSE06 levels in VASP, 4 runs (100 to 103 atoms): 371 to 527 s each on 16 vCPUs (AMD EPYC).", "r²SCAN optical spectrum in VASP, 4 runs (100 to 103 atoms): 1,037 to 1,358 s each on 16 vCPUs (AMD EPYC, Intel Xeon)."]}